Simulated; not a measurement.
{"formula": "RbFe(CO3)2", "space_group": "R-3", "property": "magnetic ordering temperature, exchange couplings and magnons", "method": {"name": "r²SCAN+U (U = 2.5 eV on Fe) fit to collinear orders' energies, with a classical Monte Carlo", "program": "The DFT code and UppASD 6.0.2", "known_error": "On oxides and fluorides with a U it was mostly too low, and came within a quarter of the measured ordering temperature for 7 of 9 in our first test but only 1 of 11 in a second, where it gave 0.1 to 2 times the measured one, and it was far too high for a ferromagnetic iodide."}, "notes": ["These values belong to the calculated collinear order, which may well not be the real one, and another order would have others.", "The couplings are from the energies of collinear orders, with the relaxed crystal held. 14 runs were made, in cells of up to 40 atoms. The k-meshes have 20 to 49 points.", "The model leaves out anisotropy, which can hold a collinear order against a small gain.", "The Curie–Weiss temperature is much rougher than an ordering temperature, and can have the wrong sign where couplings compete.", "A coupling's neighbours are the number of such pairs that an atom of its first site has, on average.", "With the same couplings, quantum spins S would have mean-field and Curie–Weiss temperatures (S + 1)/S times as large as these classical ones.", "With a U the couplings and magnons may still be too strong. Classical spins order too low, which can hide that in the temperature.", "The remaining notes are on the crystal's structure and ground state.", "A non-collinear magnetic order, of which none was calculated, may be lower.", "In our tests on oxides, the gap in r²SCAN with a U missed measured ones by 0.5 eV on average, and was about as often too wide as too narrow.", "r²SCAN+U can choose the wrong magnetic order, or give one to a crystal that really has none."], "caution": "Some of these results are doubtful; see the notes after them.", "values": {"neel_temperature_K": null, "mean_field_temperature_K": null, "curie_weiss_temperature_K": -97, "model_keeps_the_order": false, "magnon_bandwidth_meV": null, "mean_spins_with_what_they_induce_μB": {"Fe": 5.0}, "chief_couplings": [{"pair": "Fe–Fe", "distance_Å": 4.87, "neighbours": 6, "spins": "67% opposed", "J_meV": -4.15}, {"pair": "Fe–Fe", "distance_Å": 8.43, "neighbours": 6, "spins": "67% opposed", "J_meV": -0.02}, {"pair": "Fe–Fe", "distance_Å": 8.5, "neighbours": 6, "spins": "opposed", "J_meV": 0.0}]}, "structure": {"cell": {"a": 4.865, "c": 19.132}, "sites": [["Rb", "3a", 0, 0, 0], ["Fe", "3b", 0, 0, 0.5], ["C", "6c", 0, 0, 0.2254], ["O", "18f", 0.0452, 0.437, 0.8941]], "relaxed_in": "r²SCAN+U (U = 2.5 eV on Fe)", "starting_structure": "a calculated one, made by putting other elements into a structure from the Materials Project or the Crystallography Open Database and relaxing it with the learned potential PET-OMat"}, "ground_state": {"method": "r²SCAN+U", "program": "dft", "energy_above_hull_meV_per_atom": 0, "magnetic_order": "antiferromagnetic"}, "notes_on_the_results": {"notes": ["They are fitted to E = −Σ J e·e over pairs of unit vectors, so a positive J favours parallel spins. There are 4 couplings, out to 8.5 Å, which take in those of longer bonds. Of the couplings, 1 is too small to tell from none, and taken as none. The fit misses the energies by 0.01 meV per spin, where those energies span 17 meV per spin.", "All of one atom's couplings add up to: Fe +8.36 meV. In such a sum each counts as positive where it favours this order. In the model, parallel spins lie 17 meV per spin above this order, with the structure held.", "Cooled in UppASD, the model ends in a spiral or canted state, 2.0 meV per spin below this order. That gain is 32.0% of the cooled state's energy. In that state the Fe–Fe pairs at 4.87 Å that are parallel in this order have a mean cosine of −0.50, and the Fe–Fe pairs at 4.87 Å that are opposed in this order have a mean cosine of −0.50.", "In a classical Monte Carlo (UppASD) the cooled state orders at 14 K, against 48 K in mean field. Since that state isn't the collinear order that was calculated, neither of its temperatures is given as a value. In one direction its order has next to no stiffness, since its layers or chains are hardly coupled or since couplings cancel, and a lone layer or chain of such spins never quite orders. So the Monte Carlo's figure is only an estimate: the temperature at which the order spreads across the finite sample that was simulated, or across one of its layers. Whether and where the real crystal orders would depend on its anisotropy and on quantum fluctuations, which are left out."]}, "run_times": {"this_property": ["r²SCAN+U single point, 12 runs (spin-polarised): from 5 s (20 atoms, 45 k-points) to 40 s (40 atoms, 3×3×3 k-mesh) on 16 vCPUs, summing to 3.6 min.", "r²SCAN+U single point, 2 runs (20 atoms, 49 k-points, spin-polarised): 21 to 22 s each on 4 vCPUs (Intel Xeon).", "UppASD, classical Heisenberg Monte Carlo temperature scan with the model's ground state (2 spins and 18 couplings per cell, supercells of some thousands of spins): 70 s on 16 vCPUs (AMD EPYC).", "Together these used 80 vCPU-minutes."]}}